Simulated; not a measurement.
{"formula": "CaZnSbH", "space_group": "P3m1", "property": "relaxed structure and formation energy", "method": {"name": "r²SCAN", "program": "dft", "known_error": "On compounds other than oxides and halides in our tests, it missed measured formation enthalpies by 0.06 eV per atom and volumes by 1.6% on average. Its competing phases and elements may have used any of our builds. Put on one zero, their energies agreed within 0.13 meV per atom in nine of ten, but about one magnetic run in fifty ended in another state."}, "notes": ["A learned potential took the relaxation's first steps, and DFT finished it. No distortion of lower symmetry was looked for, except any that an order of spins or orbitals brings, so the crystal may be unstable against one.", "The values with spin–orbit coupling rest on a further run, with no atom moved. All the others leave it out.", "The hull is built from a list of measured and predicted phases of these elements, in the same method. Most of those were relaxed by a learned potential and then loosely by DFT, which in a few left the potential's cell as it was.", "The formation energy leaves out zero-point energy, which matters with so much hydrogen.", "The formation energy is relative to fcc Ca, hcp Zn, rhombohedral Sb and H₂ molecules.", "The gap in r²SCAN is typically 20 to 30% too narrow, by our tests.", "With spin–orbit coupling a gap in r²SCAN is usually too narrow, so it needn't be nearer the real one than the gap without."], "values": {"formation_energy_eV_per_atom": -0.653, "energy_above_hull_meV_per_atom": 0, "cohesive_energy_eV_per_atom": 2.76, "band_gap_eV": 1.35, "gap_is_direct": false, "least_direct_gap_eV": 2.07, "density_g_per_cm3": 4.83, "volume_Å3_per_atom": 19.61, "magnetic_order": "none", "formation_energy_with_spin_orbit_eV_per_atom": -0.652, "band_gap_with_spin_orbit_eV": 1.14, "least_direct_gap_with_spin_orbit_eV": 1.85, "dimensions_of_bonding": 3, "is_polar": true, "nearest_neighbours_Å": {"Zn–H": 1.67, "Ca–H": 2.51, "Zn–Sb": 2.62}, "neighbours": {"Ca": "3 H at 2.51 Å, 3 Zn at 3.15 Å and 3 Sb at 3.29 Å [CaH₃ trigonal plane; 3 more Sb at 3.67 Å]", "Zn": "1 H at 1.67 Å, 3 Sb at 2.62 Å and 3 Ca at 3.15 Å", "Sb": "3 Zn at 2.62 Å and 3 Ca at 3.29 Å [3 more Ca at 3.67 Å]", "H": "1 Zn at 1.67 Å and 3 Ca at 2.51 Å"}, "lowest_mixture_of_other_formulas": [{"formula": "CaZnH4", "space_group": "P2_1/c", "share_of_atoms": 0.375, "formation_energy_eV_per_atom": -0.369, "structure_is_by_analogy": true}, {"formula": "Ca2ZnSb2", "space_group": "Pnma", "share_of_atoms": 0.312, "formation_energy_eV_per_atom": -0.962, "structure_is_by_analogy": true}, {"formula": "CaZn2Sb2", "space_group": "P-3m1", "share_of_atoms": 0.312, "formation_energy_eV_per_atom": -0.567, "structure_is_from": "the Materials Project"}], "energy_above_that_mixture_meV_per_atom": -37}, "structure": {"cell": {"a": 4.332, "c": 4.825}, "sites": [["Ca", "1a", 0, 0, 0], ["Zn", "1b", "1/3", "2/3", 0.3966], ["Sb", "1c", "2/3", "1/3", 0.5559], ["H", "1b", "1/3", "2/3", 0.0502]], "relaxed_in": "r²SCAN", "before_relaxation": {"source": "a calculated one from the Alexandria database", "space_group": "P3m1", "cell": {"a": 4.363, "c": 4.832}, "sites": [["Ca", "1a", 0, 0, 0], ["Zn", "1b", "1/3", "2/3", 0.3938], ["Sb", "1c", "2/3", "1/3", 0.557], ["H", "1b", "1/3", "2/3", 0.0426]]}}, "notes_on_the_results": {"notes": ["Through its 3 H, Ca shares corners with 6 Ca (Ca–H–Ca 119°). That count leaves out Zn and Sb.", "Another structure of this formula, one from Alexandria in space group R-3m, lies 7 meV per atom above the crystal.", "No moments survive from a start with parallel spins.", "The band gap is indirect, from A to a point near k = (0.46, 0, 0.2). The least direct gap lies at A. Here k is in the reciprocal axes of the conventional cell."]}, "run_times": {"relaxation_and_ground_state": ["The learned potential PET-MAD, first guess at the structure, which DFT may not use (4 atoms): 14 s on 4 vCPUs (AMD EPYC).", "r²SCAN single point, 3 runs (4 atoms): from 5 s (100 k-points) to 11 s (135 k-points, spin-polarised) on 4 vCPUs (Intel Xeon), summing to 26 s.", "r²SCAN relaxation (4 atoms, 135 k-points, 4 steps): 9 s on 4 vCPUs (Intel Xeon).", "r²SCAN single point with band energies, 3 runs (4 atoms, 135 k-points): from 7 s (bands at 15 k-points) to 13 s (bands at 126 k-points) on 4 vCPUs (Intel Xeon), summing to 29 s.", "r²SCAN+SOC single point with band energies, 2 runs (4 atoms, 100 k-points): 9 s (bands at 10 k-points) and 17 s (with a search for the band edges over many further k-points) on 4 vCPUs (Intel Xeon).", "Together these used 6.9 vCPU-minutes."]}}